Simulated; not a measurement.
{"formula": "Nb2W3Mo4", "space_group": "P-3m1", "property": "orbital make-up of the electronic states", "method": {"name": "r²SCAN, with Löwdin's projections of the states", "program": "our DFT code", "known_error": "In our tests on 61 crystals, our DFT code and VASP agreed within 0.05 eV on a centre and 1 point on a share nine times in ten, but another choice of orbitals often changes a share by 10 to 60% of itself, and typically moves a centre by 0.1 eV, or by 0.3 for an early metal's d and 0.7 for a metal's p."}, "notes": ["Our DFT code projects the states on free atoms' orbitals, made orthogonal by Löwdin's method, and our own script averages over energy, so counts and shares are approximate.", "A shell's centre is the mean energy of the middle 80% of its filled states, over all its element's atoms, and its marks are the means around their 10% and 90% points. Its count includes its share of the bonds, so a formally empty shell has one too.", "Energies are from the Fermi level, and states are counted down to −17 eV. A shell may have gaps between its marks, so its centre is a mean and needn't be a level. Weight in a distant band can pull a mark far out, and the centre too.", "Densities of states are of both spins, and are converged to about 5%, except beside narrow peaks and in dips. Those at the Fermi level are averaged over about 0.1 eV, so beside a steep edge they take in its tail.", "The rest of the states lies in shells that aren't named, such as most elements' outer s, or in no orbital, as between the atoms. Most metals' empty p shells aren't projected on, so their neighbours' counts and shares take in part of that weight.", "These states are calculated without spin–orbit coupling, which would split W 5d."], "structure": {"cell": {"a": 4.495, "c": 8.309}, "sites": [["Nb", "2d", "1/3", "2/3", 0.2211], ["W", "1a", 0, 0, 0], ["W", "2d", "1/3", "2/3", 0.559], ["Mo", "2c", 0, 0, 0.3368], ["Mo", "2d", "1/3", "2/3", 0.8881]], "relaxed_in": "r²SCAN", "starting_structure": "a calculated one from the Alexandria database"}, "values": {"filled_shells": {"Nb 4d": {"electrons_per_atom": 4.2, "centre_eV": -2.57, "lower_mark_eV": -4.7, "upper_mark_eV": -0.9}, "W 5d": {"electrons_per_atom": 4.8, "centre_eV": -2.74, "lower_mark_eV": -4.5, "upper_mark_eV": -1.0}, "Mo 4d": {"electrons_per_atom": 5.2, "centre_eV": -2.59, "lower_mark_eV": -4.5, "upper_mark_eV": -0.9}}, "states_at_the_fermi_level_per_eV_per_atom": 0.43, "mean_states_per_eV_per_atom_in_ranges_from_the_fermi_level": {"−1.5 to 0 eV": 0.88, "−0.3 to 0 eV": 0.44, "0 to 0.3 eV": 0.4, "0 to 1.5 eV": 0.61}, "shares_at_the_fermi_level_percent": {"Mo 4d": 39, "W 5d": 26, "Nb 4d": 18, "the rest": 17}, "states_at_the_fermi_level_per_eV_per_atom_of_its_element": {"Nb 4d": 0.35, "W 5d": 0.34, "Mo 4d": 0.37}}, "ground_state": {"method": "r²SCAN", "program": "our DFT code", "energy_above_hull_meV_per_atom": 0, "magnetic_order": "none"}, "notes_on_the_results": {"notes": ["Within 1.5 eV of the Fermi level the density of states, per eV and atom and averaged over about 0.1 eV, is highest (1.73) at −1.40 eV. Within 1.5 eV of the Fermi level it is lowest (0.35) at +0.30 eV."]}, "run_times": {"this_property": ["Our DFT code, r²SCAN single point with density of states (9 atoms, 405 k-points, 2,312-point k-mesh for the density of states): 18 s on 16 vCPUs (AMD EPYC)."]}}